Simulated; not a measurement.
{"formula": "GaTe", "space_group": "C2/m", "property": "effective masses", "method": {"name": "r²SCAN+rVV10 without spin–orbit coupling or phonons, as the bare bands' conductivity masses, averaged over each edge's carriers at 300 K", "program": "The DFT code and BoltzTraP2 26.3.1", "known_error": "In our tests against HSE06 with spin–orbit coupling, r²SCAN's mean masses were 8% off for the electrons of 12 semiconductors and 13% off for the holes of nine, which were mostly too light."}, "notes": ["A carrier's mass is the harmonic mean over directions.", "The distance to the next band is the least at one k-point, among the states within 0.1 eV of the edge.", "Spin–orbit coupling on its heavy atoms can change the masses markedly.", "Coordinates of k are in the reciprocal axes of the conventional cell.", "The remaining notes are on the crystal's structure and ground state.", "The gap in r²SCAN+rVV10 is typically 20 to 30% too narrow, by our tests."], "structure": {"cell": {"a": 17.595, "b": 4.084, "c": 10.542, "beta": 105.27}, "sites": [["Ga", "4i", 0.0629, 0, 0.0825], ["Ga", "4i", 0.2604, 0, 0.6987], ["Ga", "4i", 0.3623, 0, 0.5829], ["Te", "4i", 0.0409, 0, 0.3254], ["Te", "4i", 0.3395, 0, 0.3248], ["Te", "4i", 0.345, 0, 0.9481]], "relaxed_in": "r²SCAN+rVV10", "starting_structure": "a measured one from the Crystallography Open Database"}, "values": {"electron_mass_mₑ": 0.28, "electron_masses_by_direction_mₑ": {"along b": 0.15, "along a": 0.32, "normal to the ab plane": 1.2}, "electron_mass_within_layers_mₑ": 0.24, "electron_density_of_states_mass_mₑ": 0.63, "effective_density_of_conduction_states_at_300_K_per_cm3": 1.3e+19, "conduction_bottom_at": "near k = (0.95, 0, −0.29)", "distance_to_the_next_conduction_band_eV": 0.0, "hole_mass_mₑ": 0.56, "hole_masses_by_direction_mₑ": {"along a": 0.24, "along b": 1.0, "normal to the ab plane": 4.2}, "hole_mass_within_layers_mₑ": 0.89, "hole_density_of_states_mass_mₑ": 0.96, "effective_density_of_valence_states_at_300_K_per_cm3": 2.3e+19, "valence_top_at": "zone-boundary point k = (1, 0, −0.5)", "distance_to_the_next_valence_band_eV": 0.18}, "measured": ["Measured: hole mass 1.34 m_e (monoclinic).", "Measured: hole mass 0.6 m_e (single crystal, density-of-states mass from a fit to Hall data)."], "ground_state": {"method": "r²SCAN+rVV10", "program": "dft", "energy_above_hull_meV_per_atom": 0, "magnetic_order": "none"}, "run_times": {"this_property": ["r²SCAN+rVV10 single point with band energies, 6 runs (12 atoms, 36 k-points): from 10 s (bands at 43 k-points) to 37 s (bands at 320 k-points) on 16 vCPUs (AMD EPYC), summing to 2.7 min.", "BoltzTraP2, band interpolation and Boltzmann transport (12 atoms, 6 bands, 764 irreducible k-points): 21 s on 4 vCPUs (AMD EPYC).", "Together these used 45 vCPU-minutes."]}}